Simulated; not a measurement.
{"formula": "HfTiO4", "space_group": "I4_1/a", "property": "point defect", "of": {"defect": "F on O's site"}, "method": {"name": "r²SCAN supercell at one k-point, searched from several starting structures in PBEsol, corrected for its size, and set against HSE06's band edges", "program": "VASP 6.6.1, with our DFT code for the band edges and the permittivity, and pydefect 0.10.1 for the correction"}, "notes": ["Charges from +1 to −1 were calculated, in a supercell of 96 atoms whose images lie 9.9 Å apart. There, at one mean-value k-point, away from Γ, VASP relaxed ten defect structures with PBEsol, and then, with r²SCAN, the best at each charge that the defect held. A relaxation stops, often at its first step in the second functional, once it is predicted to gain under 4 meV more in the first or 8 meV in the second, and that gain is counted. One that runs out of steps may have up to 50 meV left. The size correction (after Kumagai and Oba) uses a static permittivity of 16 to 34 by axis.", "Only the nearest neighbours are listed, so longer bonds may be left out. In such a compound of Ti, HSE06's gap may be too wide as well as too narrow, and the levels' depths err with it. The edges' error also passes into the formation energies of charged states, and of those with a shallow or localised carrier.", "The remaining notes are on the crystal's structure and ground state.", "In a wide-gap oxide of Ti, V, Nb, Ta, Mo or W, the gap in r²SCAN is typically 0 to 15% below the measured edge of absorption, by our tests."], "caution": "Some of these results are doubtful; see the notes after them.", "structure": {"origin_choice": 2, "cell": {"a": 4.944, "c": 10.421}, "sites": [["Hf", "4a", 0, 0.25, 0.125], ["Ti", "4b", 0, 0.25, 0.625], ["O", "16f", 0.1862, 0.0172, 0.2885]], "relaxed_in": "r²SCAN", "starting_structure": "a calculated one from the Alexandria database"}, "values": {"host_band_gap_eV": 4.97, "stable_charges": [1, 0], "further_charges_may_be_stable": true, "transition_levels": [{"charges": "+1/0", "above_valence_band_eV": 3.79, "below_conduction_band_eV": 1.18, "kind": "electron localised at the defect"}], "formation_energy_with_fermi_level_at_valence_band_top_eV": {"+1": -3.55, "0": 0.24}, "formation_energy_with_fermi_level_in_mid_gap_eV": -1.07, "growth_for_these_energies": {"favours_the_defect": "most", "chemical_potentials_from_elements_at_0_K_eV": {"F": -4.13, "O": -3.78}, "in_equilibrium_with": ["the phases into which the crystal would decompose, in its place", "solid TiO₂ from the Materials Project", "solid Ti₃O₅F (structure by analogy)"]}, "unpaired_electrons": {"+1": 0, "0": 1}, "capture_of_a_carrier": {"charge_before": 0, "captures": "hole", "zero_phonon_line_eV": 3.79, "relaxation_energy_eV": 0.87, "mean_phonon_energy_meV": 76, "huang_rhys_factor": 11.6, "classical_barrier_to_nonradiative_capture_eV": 2.43, "emission_peak_if_radiative_eV": 2.91, "emission_width_at_300_K_eV": 0.64}}, "ground_state": {"method": "r²SCAN", "program": "our DFT code", "energy_above_hull_meV_per_atom": 19, "magnetic_order": "none"}, "notes_on_the_results": {"notes": ["Aligned by the mean electrostatic potential, HSE06's valence-band top lies 0.67 eV below r²SCAN's, and its conduction-band bottom 0.64 eV above r²SCAN's, whose gap is 3.66 eV with the supercell's settings. These values leave out spin–orbit coupling, which hardly changes the ground state's gap. Unless it is said below, a deep level stays put while those edges move, so its depth changes by that edge's shift.", "At the level (+1/0) the electron is localised on a single Ti (one with 1 F and 5 O neighbours). Its energy is taken from the orbital that it fills, in the distorted cell with that orbital empty, since r²SCAN would spread it out, and moves with the conduction-band bottom from r²SCAN to HSE06. It isn't known whether the defect can turn negative, since no starting structure put a second electron into the first one's distortion.", "At a charge of +1, it has 1 Ti at 2.04 Å and 2 Hf at 2.19 to 2.47 Å, where O had 1 Ti at 1.85 Å and 2 Hf at 2.13 to 2.25 Å. At a charge of 0 the defect has the localised electron. 87% of its orbital is on one Ti. The Ti's 5 bonds to O, of 1.80 to 2.53 Å, change by between −0.12 and +0.14 Å, and its bond to F, of 2.04 Å, lengthens by 0.02 Å.", "These energies put the crystal 19 meV per atom above its competing phases of other formulas, which is within the functional's error, so it is taken as level with them, which narrows the chemical potentials' range or fixes them.", "At a charge of 0 the defect can capture a hole from the valence-band top, which frees 3.79 eV. The atoms then move, by 2.1 amu^½ Å in mass-weighted distance, and give 0.87 eV to phonons, so the emission peaks at 2.91 eV. Of that relaxation, 0.28 eV is the correction for the cell's size, mostly for the ions' polarisation beyond it. The motion and its forces are only those within the cell. By the forces that set off that motion, the phonons' mean energy is 76 meV, and so the Huang–Rhys factor is 12. That makes the band 0.60 eV wide at half its height in the cold, and 0.64 eV at 300 K. The two states' parabolas cross 2.4 eV up, which is the classical barrier to capture without light. Any error in HSE06's gap passes into these energies. Stiff modes rule the phonons' mean energy, so the Huang–Rhys factor is a lower bound. The hole is taken from its band's edge, though by this method it first traps itself in this crystal, by 0.51 eV, which would lower the zero-phonon line by as much. In our tests in GaN, this method's emission peaks were 0.15 to 0.9 eV too low.", "At a charge of −1 the extra electrons spread widely from each of the search's usual starting structures that settled in PBEsol, whose conduction band lies too low. So four distorted starting structures were relaxed again at a k-point where that band lies 0.14 eV higher. None gave a settled structure with those electrons localised in the gap. A DX centre isn't ruled out.", "By this method an electron also traps itself in the perfect crystal, by 0.65 eV, so no more than the rest of its depth binds it to the defect.", "F₂ and O₂ are taken as no richer than at 1000 K and 1 bar, and all else is at 0 K. With the Fermi level less than 3.55 eV above the valence-band top its energy is below zero, so it would form until it had pushed the Fermi level back."], "on_the_method": {"known_error": "Twenty donors' levels were 0.15 eV from measured ones on average, but the seven deeper than 0.1 eV were 0.4 off and the worst 1.4; formation energies were 0.5 eV off for Schottky and Frenkel pairs, nearly all in halides, and a like calculation of neutral oxygen vacancies was 0.8 eV off."}}, "run_times": {"this_property": ["Our DFT code, r²SCAN single point (12 atoms, 75 k-points): 7 s on 4 vCPUs (Intel Xeon).", "Our DFT code, HSE06 single point with band energies (12 atoms, 4×4×4 k-mesh, bands at 3 k-points): 39 s on 16 vCPUs (AMD EPYC).", "Our DFT code, r²SCAN single point with band energies (12 atoms, 147 k-points, bands at 4 k-points): 9 s on 4 vCPUs (AMD EPYC).", "Our DFT code, r²SCAN DFPT Γ-point phonons, permittivity and Born charges with their ground state (12 atoms, 75 k-points, further k-points of its own for the field's response): 19 s on 16 vCPUs (AMD EPYC).", "pydefect, finite-size charge corrections, 12 runs: 3 to 4 s each on 4 vCPUs (AMD EPYC), summing to 42 s.", "Its runs, timed or not, include those on the perfect crystal, and any on an element, but not those behind its hull of competing phases."]}}